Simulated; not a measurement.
{"formula": "SrRh2(P2O7)2", "space_group": "P-1", "property": "lattice thermal conductivity", "of": {"temperature_K": 600}, "method": {"name": "the phonons' Boltzmann equation with three-phonon, four-phonon and isotope scattering, and wave-like tunnelling between branches, on forces from r²SCAN", "program": "The DFT code, phono3py 4.13 and FourPhonon 1.3, with our own scripts for the force constants", "known_error": "In our test of r²SCAN near 300 K on 7 crystals with such strongly damped phonons, it was typically a factor of 1.4 from the measured value, and mostly too low."}, "notes": ["The crystal is taken as perfectly ordered, and any mixing of its elements on one kind of site, as in a solid solution, would usually lower the conductivity, and greatly if their masses differ widely.", "The conductivity is a mean over directions, for the perfect lattice as it is at 0 K, whether or not that survives to this temperature.", "The force constants were fitted to the forces in 142 randomly displaced supercells, with Born charges found by perturbation theory with r²SCAN.", "The strongest bonds set the cubic forces' share, which says little of a loosely held atom.", "The carriers' medians are weighted by the heat that each mode carries, and that of the free path needn't be the product of the other two. These medians follow whichever modes still carry the heat, so more scattering can raise them.", "Branches are counted from the lowest at each wavevector.", "The phonons' mesh has 315 wavevectors, and a listed mode's share of the heat is that of all its equivalent wavevectors together. The modes nearest Γ also stand for the longer waves that the mesh misses, so their shares, and those of the lowest frequencies, depend on the mesh. The four-phonon rates are sampled at random, so the lifetime and share of a mode that is scattered mostly that way can be far off.", "Tunnelling between branches is in the conductivity, and is left out of the shares of the heat and of the medians.", "Wavevectors q are in the reciprocal axes of the conventional cell.", "The remaining notes are on the crystal's structure and ground state.", "In our tests on compounds of Rh, Ir, Pd, Pt or Au with oxygen or a halogen, the gap in r²SCAN was typically 30 to 50% narrower than HSE06's, which may itself be too wide."], "caution": "Some of these results are doubtful; see the notes after them.", "structure": {"cell": {"a": 4.785, "b": 7.136, "c": 7.758, "alpha": 91.18, "beta": 91.66, "gamma": 107.78}, "sites": [["Sr", "1a", 0, 0, 0], ["Rh", "1b", 0, 0, 0.5], ["Rh", "1e", 0.5, 0.5, 0], ["P", "2i", 0.0507, 0.6309, 0.7617], ["P", "2i", 0.3784, 0.7593, 0.3073], ["O", "2i", 0.0892, 0.3522, 0.0646], ["O", "2i", 0.1043, 0.8272, 0.677], ["O", "2i", 0.1759, 0.8901, 0.2968], ["O", "2i", 0.1789, 0.5404, 0.3488], ["O", "2i", 0.3377, 0.5852, 0.7839], ["O", "2i", 0.3969, 0.1974, 0.5471], ["O", "2i", 0.4986, 0.758, 0.124]], "relaxed_in": "r²SCAN", "starting_structure": "a guess, made by putting other elements into another crystal's structure, and relaxing or resizing it with learned potentials"}, "values": {"conductivity_W_per_m_K": 1.8, "conductivity_by_axis_W_per_m_K": {"a": 1.9, "b": 2.1, "c": 1.7}, "principal_conductivities_W_per_m_K": [1.5, 1.8, 2.2], "isotopically_pure_conductivity_W_per_m_K": 1.8, "conductivity_in_100_nm_grains_W_per_m_K": 1.7, "conductivity_by_axis_within_one_100_nm_grain_W_per_m_K": {"a": 1.7, "b": 1.8, "c": 1.6}, "frequency_below_which_heat_is_carried_in_100_nm_grains_cm-1": {"50%": 75, "90%": 393}, "percent_of_heat_by_the_lowest_three_branches_in_100_nm_grains": 51, "lattice_thermal_diffusivity_mm2_per_s": 0.62, "isochoric_heat_capacity_MJ_per_m3_K": 2.96, "heat_carriers": {"median_free_path_nm": 6.2, "median_speed_km_per_s": 2.9, "median_lifetime_ps": 2.0, "percent_of_heat_capacity_that_carries_half_the_heat": 0.63}, "frequency_below_which_heat_is_carried_cm-1": {"50%": 64, "90%": 342}, "percent_of_heat_by_frequency_cm-1": {"0 to 100": 63, "100 to 200": 16, "200 to 300": 9, "300 to 400": 3, "400 to 500": 1, "500 to 600": 2, "600 to 700": 1, "over 700": 4}, "percent_of_heat_by_branch": {"1": 19, "2": 23, "3": 15, "4": 5, "5": 4, "6": 2, "7 to 63": 32}, "modes_that_carry_the_most_heat": [{"branch": 1, "at": "q = (1/9, −1/7, 0)", "equivalent_wavevectors": 2, "frequency_cm-1": 29, "speed_km_per_s": 3.7, "lifetime_ps": 21, "percent_of_heat": 4.4}, {"branch": 3, "at": "q = (0, 1/7, 0)", "equivalent_wavevectors": 2, "frequency_cm-1": 47, "speed_km_per_s": 6.8, "lifetime_ps": 5.9, "percent_of_heat": 3.6}, {"branch": 3, "at": "q = (0, 0, 1/5)", "equivalent_wavevectors": 2, "frequency_cm-1": 47, "speed_km_per_s": 5.3, "lifetime_ps": 7.0, "percent_of_heat": 3.6}, {"branch": 3, "at": "q = (1/9, 0, 0)", "equivalent_wavevectors": 2, "frequency_cm-1": 42, "speed_km_per_s": 5.4, "lifetime_ps": 6.4, "percent_of_heat": 2.9}, {"branch": 2, "at": "q = (0, 0, 1/5)", "equivalent_wavevectors": 2, "frequency_cm-1": 39, "speed_km_per_s": 4.0, "lifetime_ps": 8.2, "percent_of_heat": 2.4}, {"branch": 2, "at": "q = (0, 1/7, 0)", "equivalent_wavevectors": 2, "frequency_cm-1": 29, "speed_km_per_s": 4.3, "lifetime_ps": 9.1, "percent_of_heat": 2.2}, {"branch": 1, "at": "q = (0, 1/7, 1/5)", "equivalent_wavevectors": 2, "frequency_cm-1": 36, "speed_km_per_s": 3.6, "lifetime_ps": 9.8, "percent_of_heat": 1.8}, {"branch": 2, "at": "q = (1/9, 0, −1/5)", "equivalent_wavevectors": 2, "frequency_cm-1": 45, "speed_km_per_s": 4.0, "lifetime_ps": 7.9, "percent_of_heat": 1.8}], "heat_capacity_weighted_anharmonic_linewidth_percent_of_frequency": 4.9, "that_linewidth_without_four_phonon_scattering_percent": 3.1, "cubic_forces_at_classical_thermal_displacements_percent_of_harmonic": 18, "four_phonon_percent_of_heat_carrying_phonons_scattering": 30, "tunnelling_percent_of_conductivity": 35}, "ground_state": {"method": "r²SCAN", "program": "dft", "energy_above_hull_meV_per_atom": 0, "magnetic_order": "none"}, "notes_on_the_results": {"notes": ["The direction of the lowest principal value lies 42° from the normal to b and c.", "The conductivity would be 36% higher without four-phonon scattering, and unchanged in the relaxation-time approximation.", "Our own correction for the longest sound waves, which phono3py's mesh samples poorly, gives 11% of the conductivity.", "The grains' walls are taken to scatter every phonon. The conductivity in grains includes 0.64 W/(m K) of tunnelling, which was calculated again with the walls' scattering added to the modes' widths. The values by axis within one grain include tunnelling.", "Tunnelling isn't calculated again for the mean values without four-phonon scattering and with one isotope of each element, but is held at 0.64 W/(m K).", "By the fitted force constants, the lowest optical mode at Γ is 61 cm⁻¹, moving the atoms mostly along a, with 84% of its kinetic energy on Sr; and the lowest mode of the waves that double the cell, at q = (0, 1/2, 0), is 38 cm⁻¹, with 69% of its kinetic energy on Sr and 19% on O. Under 40 cm⁻¹ the fit can be off by tens of cm⁻¹, and can hide a weak instability. A mode can be low because its atoms are heavy, so these shares needn't show which atom is held most loosely.", "At 600 K its phonons are strongly damped. Heat then also shifts their frequencies, which is left out, and can change the value by a third or more.", "A separate calculation of its harmonic spectrum, by frozen waves, found no imaginary mode at its own wavevectors."]}, "run_times": {"this_property": ["Drawing of randomly displaced supercells: 3 s on 4 vCPUs (AMD EPYC).", "r²SCAN single point, 146 runs: from 6 s (63 atoms, 2×2×2 k-mesh) to 62 s (105 atoms, 18 k-points) on 16 vCPUs, summing to 41 min.", "r²SCAN DFPT permittivity and Born charges with their ground state (21 atoms, 60 k-points, further k-points of its own for the field's response): 60 s on 16 vCPUs (Intel Xeon).", "phono3py and FourPhonon, phonon Boltzmann transport with three-phonon scattering and randomly sampled four-phonon processes, after a fit of force constants to given forces (21 atoms, 315 three-phonon q-points): 22 min on 16 vCPUs (AMD EPYC).", "Together these used 17 vCPU-hours."]}}